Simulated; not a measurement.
{"formula": "CaUP2", "space_group": "R-3m", "property": "optical response and colour of a metal", "method": {"name": "r²SCAN", "program": "dft", "known_error": "In our tests on 21 metals, its reflectance near 633 nm missed the measured one by 4 percentage points in the median, but by 19 to 28 in copper, TiN and AuAl₂, and in an earlier test by 38 in VN."}, "notes": ["The spectrum is that of independent particles, without local fields or spin–orbit coupling. The free electrons' damping isn't calculated, but taken as 0.1 eV. The transitions between bands are smeared by 0.1 eV, and their lifetimes, which would smooth peaks and dips, are left out.", "A reflectance is a flat surface's at normal incidence, and the colour is that of its mirror reflection in daylight. They and ε are means over polarisations. The film is free-standing and has that mean ε, and the sunlight is AM1.5G. The sphere is far smaller than the wavelength, and a value for a range is a mean over photon energy. The dip is the lowest clear local minimum from 390 to 750 nm, and its place is only rough.", "These are the figures of the magnetic order that is given, and can change much with that order. The plasma energy and colour can be far off if the moments are false. Correlation, which makes the electrons of a narrow f band heavier, is left out, so the real plasma energies are probably lower. r²SCAN misplaces the f levels of uranium, so the transitions from or to them are unreliable.", "The lowest plasmon is taken as the first energy at which ε₁ rises through zero with an ε₂ under 2, or under 5 if that zero is sharp. The strongest peak of energy loss can lie far higher. Over 8 eV ε₁ often grazes zero, so the plasmon can be many eV wide, and another zero could have counted. Its energy hasn't been tested against measurement.", "The remaining notes are on the crystal's structure and ground state.", "A partly filled 5f shell has several states in r²SCAN, and a calculation can end in one that is up to 0.1 eV per atom above the lowest, with another gap and another ranking of the magnetic orders. In our tests, r²SCAN's volumes for metals with moments on uranium ran from 4% too small to 7% too large.", "DFT can miss strong correlation in the 5f bands of uranium, so the real states at the Fermi level may be quite different.", "r²SCAN can give a metal moments that are too large, or that the real one lacks, and can choose the wrong order."], "caution": "The crystal's structure or ground state is in some doubt; see the notes after the results.", "structure": {"cell": {"a": 4.09, "c": 19.961}, "sites": [["Ca", "3a", 0, 0, 0], ["U", "3b", 0, 0, 0.5], ["P", "6c", 0, 0, 0.2434]], "relaxed_in": "r²SCAN", "starting_structure": "a calculated one from the Alexandria database"}, "values": {"unscreened_plasma_energy_of_free_electrons_eV": 1.74, "polarisation_of_plasmon_and_onset": "across c", "lowest_plasmon_eV": 16.3, "interband_onset_eV": null, "reflectance_percent": {"450 nm": 37, "550 nm": 33, "633 nm": 39, "650 nm": 40}, "permittivity_at_633_nm": {"ε1": 8.0, "ε2": 12}, "dip_in_reflectance": {"wavelength_nm": 540, "reflectance_percent": 33}, "interband_ε2": {"0.5 eV": 12, "0.75 eV": 4.3, "1 eV": 3.4, "1.25 eV": 3.6, "1.5 eV": 6.7, "2 eV": 11, "3 eV": 12, "5 eV": 5.4}, "colour_CIELAB": {"L*": 65, "a*": 5, "b*": -3, "C*": 6}, "sunlight_absorbed_by_an_opaque_piece_percent": 65, "daylight_through_a_10_nm_film_percent": 42, "width_of_hyperbolic_range_eV": null, "absorption_of_a_small_sphere_in_water_um2_per_um3": {"400 to 700 nm": 11, "700 to 1350 nm": 2.9}, "mean_interband_ε2_from_800_to_2500_nm": 4.9}, "ground_state": {"method": "r²SCAN", "program": "dft", "energy_above_hull_meV_per_atom": 0, "magnetic_order": "antiferromagnetic", "kind_of_order_is_decided_in_this_method": false}, "notes_on_the_results": {"notes": ["The free electrons' plasma energy is 1.74 eV (2.0 across c and 1.2 along c). The plasmon is given for light polarised across c, where the crystal conducts best. That polarisation's ε₁ first rises through zero at 0.66 eV, but with an ε₂ of 7.3 that is too damped to count as a plasmon. The lowest zero that is sharp, or has little loss, is the plasmon at 16.30 eV.", "Up to 8 eV, the mean ε₂ of the transitions between bands has local peaks of 13 at 1.9 eV, 12 at 3.0 eV and 10 at 6.4 eV. For light polarised across c, the ε₂ of the transitions between bands is already over 1 at 0.3 eV, the lowest energy that is looked at, so no onset is given. A clear window, in which it stays under 1 just above the plasmon, is looked for only where the plasmon lies under 5 eV.", "At 633 nm, depending on the polarisation, the reflectance runs from 34 to 42%, a contrast of 8 points.", "Between 0.5 and 5 eV, a small sphere of it in water absorbs with its most prominent peak at 3.96 eV, where its cross-section for each volume is 43 μm² per μm³ and ε is 0.26 + 5.5i for the polarisation that absorbs most. The sphere's plasmon needs ε₁ near −3.5 and a small ε₂.", "From 3.26 eV to 3.90 eV, ε₁ is negative for one polarisation and positive for another, and that is the widest of several such stretches. But to count as hyperbolic it has to be larger in size than ε₂ in both, and no such range is 0.05 eV wide. Within that stretch it comes nearest at 3.48 eV, where ε is −1.2 + 9.4i across c and 7.3 + 7.3i along c.", "The order of its spins splits polarisations that the structure makes alike, so its contrast between polarisations and any hyperbolic range may owe something to that order, and aren't given as values.", "The remaining notes are on the crystal's structure and ground state.", "The ground state's moments on uranium are the spins alone, without the orbital moments that spin–orbit coupling brings. The real moments on uranium, and their order, may be quite different, and in many such metals they vanish.", "The magnetic order is undecided, since the lowest states are too close to rank with confidence.", "Against the structure on which the magnetic orders were first compared, the lowest one's relaxation strains the crystal by up to 1.6%."]}, "run_times": {"this_property": ["r²SCAN single point with independent-particle optics (8 atoms, 1,600 k-points, 88 empty bands, k·p interpolation between the k-points, spin-polarised): 2.3 h on 16 vCPUs (Intel Xeon)."]}}